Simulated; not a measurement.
{"formula": "Na2ErSbS4", "space_group": "P2/m", "property": "relaxed structure and formation energy", "method": {"name": "r²SCAN", "program": "our DFT code", "known_error": "On compounds of trivalent lanthanides with 4f in the core in our tests, it missed measured volumes by 1.5% and five formation enthalpies by 0.1 eV per atom on average. Its competing phases and elements may have used any of our builds. Put on one zero, their energies agreed within 0.13 meV per atom in nine of ten, but about one magnetic run in fifty ended in another state."}, "notes": ["A learned potential took the relaxation's first steps, and DFT finished it. No distortion of lower symmetry was looked for, except any that an order of spins or orbitals brings, so the crystal may be unstable against one.", "The values with spin–orbit coupling rest on a further run, with no atom moved. All the others leave it out.", "The hull is built from a list of measured and predicted phases of these elements, in the same method. Most of those were relaxed by a learned potential and then loosely by DFT, which in a few left the potential's cell as it was.", "A label such as Na1 counts that element's sites, in the structure's order.", "The formation energy is relative to bcc Na, hcp Er (taken without spin, though weak 5d moments would lower that metal by about 20 meV per atom in r²SCAN with 4f frozen), rhombohedral Sb and orthorhombic S₈.", "Our list of phases has no other structure of this formula, so none was compared.", "Er is calculated as trivalent, with its 4f electrons held in the core, so their moment and levels are left out. Its PAW file is pslibrary's, regenerated with an added f projector that was set by agreement with VASP.", "Holding 4f in the core leaves false steps in formation energy from one lanthanide to the next. The energy above the hull mostly cancels these steps. A frozen 4f shell overstates the lanthanides' contraction. In our r²SCAN tests against measured cells, insulators' volumes were typically 2% too large with Pr or Nd and 1 to 2% too small with Dy to Tm, against 0.5% too large with Y, La or Lu.", "The gap in r²SCAN is typically 20 to 30% too narrow, by our tests.", "Its values with spin–orbit coupling are our DFT code's without it, plus the changes that VASP finds in r²SCAN, since our DFT code can't add it with our PAW files that hold 4f electrons in the core."], "structure": {"cell": {"a": 6.888, "b": 3.945, "c": 6.998, "beta": 108.94}, "sites": [["Na", "1a", 0, 0, 0], ["Na", "1e", 0.5, 0.5, 0], ["Er", "1f", 0, 0.5, 0.5], ["Sb", "1g", 0.5, 0, 0.5], ["S", "2m", 0.2394, 0, 0.7264], ["S", "2n", 0.2519, 0.5, 0.2701]], "relaxed_in": "r²SCAN", "before_relaxation": {"source": "a calculated one from the Alexandria database", "space_group": "P2/m", "cell": {"a": 6.921, "b": 3.966, "c": 7.065, "beta": 108.83}, "sites": [["Na", "1a", 0, 0, 0], ["Na", "1e", 0.5, 0.5, 0], ["Er", "1f", 0, 0.5, 0.5], ["Sb", "1g", 0.5, 0, 0.5], ["S", "2m", 0.2387, 0, 0.7248], ["S", "2n", 0.2527, 0.5, 0.2716]]}}, "values": {"formation_energy_eV_per_atom": -1.451, "energy_above_hull_meV_per_atom": 29, "band_gap_eV": 1.79, "gap_is_direct": false, "least_direct_gap_eV": 1.95, "density_g_per_cm3": 4.28, "volume_Å3_per_atom": 22.48, "magnetic_order_without_4f_moments": "none", "formation_energy_with_spin_orbit_eV_per_atom": -1.445, "band_gap_with_spin_orbit_eV": 1.74, "least_direct_gap_with_spin_orbit_eV": 1.9, "dimensions_of_bonding": 3, "is_polar": false, "nearest_neighbours_Å": {"Er–S": 2.72, "Sb–S": 2.75, "Na–S": 2.89}, "neighbours": {"Na1": "6 S (4 at 2.89 and 2 at 2.90 Å) [NaS₆ octahedron, angles 85 to 95°]", "Na2": "6 S (4 at 2.92 and 2 at 2.93 Å) [NaS₆ octahedron, angles 85 to 95°]", "Er": "6 S at 2.72 Å [ErS₆ octahedron]", "Sb": "6 S (2 at 2.75 and 4 at 2.76 Å) [SbS₆ octahedron, angles 87 to 93°]", "S1": "2 Er at 2.72 Å, 1 Sb at 2.75 Å and 3 Na (1 at 2.90 and 2 at 2.92 Å)", "S2": "1 Er at 2.72 Å, 2 Sb at 2.76 Å and 3 Na (2 at 2.89 and 1 at 2.93 Å)"}, "shortest_distances_of_other_pairs_Å": {"Na–Na": 3.94, "Er–Er": 3.94, "Sb–Sb": 3.94, "Er–Sb": 3.97}, "lowest_mixture_of_other_formulas": [{"formula": "NaErS2", "space_group": "R-3m", "share_of_atoms": 0.5, "formation_energy_eV_per_atom": -2.153, "structure_is_from": "the Materials Project"}, {"formula": "NaSbS2", "space_group": "C2/c", "share_of_atoms": 0.5, "formation_energy_eV_per_atom": -0.808, "structure_is_from": "the Materials Project"}], "energy_above_that_mixture_meV_per_atom": 29}, "notes_on_the_results": {"notes": ["Through its 6 S, Na1 shares edges with 6 Na, 4 Er and 2 Sb, and corners with 6 Sb. Through its 6 S, Na2 shares edges with 6 Na, 2 Er and 4 Sb, and corners with 6 Er. Through its 6 S, Er shares edges with 6 Na, 2 Er and 4 Sb, and corners with 6 Na. Through its 6 S, Sb shares edges with 6 Na, 4 Er and 2 Sb, and corners with 6 Na.", "No moments survive from a start with parallel spins.", "The band gap is indirect, from the zone-boundary point k = (0, 0.5, 0) to the zone-boundary point k = (0, 0, 0.5). The least direct gap lies at the zone-boundary point k = (0.5, 0, 0). Here k is in the reciprocal axes of the conventional cell.", "In VASP's r²SCAN, the gap with spin–orbit coupling is 1.75 eV, against 1.80 eV without it."]}, "run_times": {"relaxation_and_ground_state": ["The learned potential PET-OMat, first guess at the structure, which DFT may not use (8 atoms): 9 s on 4 vCPUs (AMD EPYC).", "Our DFT code, r²SCAN single point, 2 runs (8 atoms): 13 s (240 k-points) and 19 s (54 k-points, spin-polarised) on 4 vCPUs (Intel Xeon).", "Our DFT code, r²SCAN relaxation (8 atoms, 54 k-points, 5 steps): 14 s on 4 vCPUs (Intel Xeon).", "Our DFT code, r²SCAN single point with band energies, 3 runs (8 atoms, 54 k-points): from 10 s (bands at 11 k-points) to 15 s (bands at 27 k-points) on 4 vCPUs, summing to 37 s."]}}